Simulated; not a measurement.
{"formula": "Mg3Cu8Zn", "space_group": "R3m", "property": "relaxed structure and formation energy", "method": {"name": "r²SCAN", "program": "dft", "known_error": "On alloys and other crystals with few anions or none in our tests, it missed measured formation enthalpies by 0.05 eV per atom and volumes by 1.5% on average. Its competing phases and elements may have used any of our builds. Put on one zero, their energies agreed within 0.13 meV per atom in nine of ten, but about one magnetic run in fifty ended in another state."}, "notes": ["A learned potential took the relaxation's first steps, and DFT finished it. No distortion of lower symmetry was looked for, except any that an order of spins or orbitals brings, so the crystal may be unstable against one.", "The hull is built from a list of measured and predicted phases of these elements, in the same method. Most of those were relaxed by a learned potential and then loosely by DFT, which in a few left the potential's cell as it was.", "In our tests the cohesive energies of 22 transition metals missed by 0.4 eV per atom on average, and a compound carries its elements' errors in proportion.", "The states at the Fermi level are averaged over about 0.1 eV.", "A label such as Mg1 counts that element's sites, in the structure's order.", "The formation energy is relative to hcp Mg, fcc Cu and hcp Zn.", "Our list of phases has no other structure of this formula, so none was compared."], "structure": {"cell": {"a": 4.881, "c": 23.917}, "sites": [["Mg", "3a", 0, 0, 0], ["Mg", "3a", 0, 0, 0.1272], ["Mg", "3a", 0, 0, 0.506], ["Cu", "3a", 0, 0, 0.3149], ["Cu", "3a", 0, 0, 0.8151], ["Cu", "9b", 0.167, 0.833, 0.3977], ["Cu", "9b", 0.1667, 0.8333, 0.899], ["Zn", "3a", 0, 0, 0.6284]], "relaxed_in": "r²SCAN", "before_relaxation": {"source": "a calculated one from the Alexandria database", "space_group": "R3m", "cell": {"a": 4.979, "c": 23.887}, "sites": [["Mg", "3a", 0, 0, 0], ["Mg", "3a", 0, 0, 0.1273], ["Mg", "3a", 0, 0, 0.5059], ["Cu", "3a", 0, 0, 0.315], ["Cu", "3a", 0, 0, 0.8151], ["Cu", "9b", 0.1669, 0.8331, 0.3979], ["Cu", "9b", 0.1667, 0.8333, 0.8989], ["Zn", "3a", 0, 0, 0.6289]]}}, "values": {"formation_energy_eV_per_atom": -0.095, "energy_above_hull_meV_per_atom": 25, "cohesive_energy_eV_per_atom": 3.24, "band_gap_eV": 0.0, "states_at_fermi_level_per_eV_per_atom": 0.38, "unenhanced_sommerfeld_coefficient_mJ_per_K2_per_mol_of_atoms": 0.89, "density_g_per_cm3": 6.53, "volume_Å3_per_atom": 13.71, "magnetic_order": "none", "dimensions_of_bonding": 3, "is_polar": true, "nearest_neighbours_Å": {"Cu–Cu": 2.43, "Mg–Cu": 2.8, "Cu–Zn": 2.83}, "neighbours": {"Mg1": "12 Cu (3 at 2.80, 3 at 2.85 and 6 at 2.89 Å), 3 Zn at 2.96 Å and 1 Mg at 3.04 Å", "Mg2": "12 Cu (3 at 2.86, 6 at 2.87 and 3 at 2.88 Å) and 4 Mg (3 at 3.02 and 1 at 3.04 Å)", "Mg3": "12 Cu (6 at 2.83, 3 at 2.88 and 3 at 2.95 Å), 1 Zn at 2.93 Å and 3 Mg at 3.02 Å", "Cu1": "6 Cu at 2.43 Å, 3 Mg at 2.85 Å and 3 Zn at 2.86 Å [icosahedron]", "Cu2": "6 Cu at 2.45 Å and 6 Mg (3 at 2.86 and 3 at 2.88 Å) [icosahedron]", "Cu3": "6 Cu (3 at 2.43 and 3 at 2.45 Å), 1 Zn at 2.83 Å and 5 Mg (2 at 2.87, 2 at 2.89 and 1 at 2.95 Å) [icosahedron]", "Cu4": "6 Cu (1 at 2.43, 4 at 2.44 and 1 at 2.45 Å), 4 Mg (1 at 2.80, 2 at 2.83 and 1 at 2.88 Å) and 2 Zn at 2.87 Å [icosahedron]", "Zn": "12 Cu (3 at 2.83, 3 at 2.86 and 6 at 2.87 Å) and 4 Mg (1 at 2.93 and 3 at 2.96 Å)"}, "lowest_mixture_of_other_formulas": [{"formula": "MgCu2", "space_group": "Fd-3m", "share_of_atoms": 0.625, "formation_energy_eV_per_atom": -0.126, "structure_is_from": "the Materials Project"}, {"formula": "Cu3Zn", "space_group": "Pm-3m", "share_of_atoms": 0.25, "formation_energy_eV_per_atom": -0.076, "structure_is_by_analogy": true}, {"formula": "Mg2Cu3Zn", "space_group": "P6_3/mmc", "share_of_atoms": 0.125, "formation_energy_eV_per_atom": -0.173, "structure_is_from": "Alexandria"}], "energy_above_that_mixture_meV_per_atom": 25}, "notes_on_the_results": {"notes": ["No lower state came from starting with parallel spins."]}, "run_times": {"relaxation_and_ground_state": ["The learned potential PET-MAD, first guess at the structure, which DFT may not use (12 atoms): 16 s on 4 vCPUs (AMD EPYC).", "r²SCAN single point, 5 runs (12 atoms): from 11 s (196 k-points, light settings) to 25 s (500 k-points) on 4 vCPUs (AMD EPYC), summing to 91 s.", "r²SCAN relaxation (12 atoms, 256 k-points, 5 steps): 13 s on 16 vCPUs (AMD EPYC).", "r²SCAN single point with band energies (12 atoms, 256 k-points, bands at 154 k-points): 17 s on 16 vCPUs (AMD EPYC).", "Together these used 15 vCPU-minutes."]}}